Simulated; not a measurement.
{"formula": "LaTiSbO6", "space_group": "P312", "property": "surface energy and band edges", "of": {"face": "(2 -1 -1 2)", "termination": "O, with 2 O at 0.86 Å beneath it as cut"}, "method": {"name": "r²SCAN on a slab, with HSE06 for the band edges that are marked so", "program": "dft", "known_error": "In our tests on ten faces, ionisation energies were on average 0.4 eV off in HSE06 and 0.8 in r²SCAN, and up to 1.1 and 1.7 too low (MgO), and seven faces' affinities 0.3 and 0.4 eV off on average, and up to 0.9 and 1.2; the surface energy is untested."}, "notes": ["The band edges are the crystal's own, and leave out the face's states in the gap.", "The cut isn't flat, but goes round some atoms.", "The cut breaks 6.0 La–O (2.46 Å), 3.0 Sb–O (1.98 Å) and 3.0 Ti–O (1.97 Å) bonds per nm², for the two new faces together.", "The slab is bare and stoichiometric. A learned potential (PET-OMat) chose its cut and starting positions, from which r²SCAN relaxed it, with its middle held. A reconstruction may have been missed.", "The values leave out spin–orbit coupling.", "The remaining notes are on the crystal's structure and ground state.", "In a wide-gap oxide of Ti, V, Nb, Ta, Mo or W, the gap in r²SCAN is typically 0 to 15% below the measured edge of absorption, by our tests."], "caution": "The crystal's structure or ground state is in some doubt; see the notes after the results.", "structure": {"cell": {"a": 5.225, "c": 5.187}, "sites": [["La", "1a", 0, 0, 0], ["Ti", "1d", "1/3", "2/3", 0.5], ["Sb", "1f", "2/3", "1/3", 0.5], ["O", "6l", 0.0019, 0.3754, 0.289]], "relaxed_in": "r²SCAN", "starting_structure": "a calculated one from the Materials Project", "slab": {"atoms": 81, "thickness_A": 16.6, "surface_cell": {"a": 7.36, "b": 9.05, "gamma": 90.0}}}, "values": {"surface_energy_J_per_m2": 1.07, "ionisation_energy_eV": 7.59, "electron_affinity_eV": 4.12, "ionisation_energy_hse06_eV": 8.36, "electron_affinity_hse06_eV": 3.66, "gap_at_face_eV": 2.77, "filled_surface_states_above_valence_top_eV": 0.71, "tensile_surface_stress_averaged_over_directions_N_per_m": 1.2, "outer_atoms_move_out_from_slab_middle_A": {"O": -0.12}}, "ground_state": {"method": "r²SCAN", "program": "dft", "energy_above_hull_meV_per_atom": 8, "magnetic_order": "none"}, "notes_on_the_results": {"notes": ["The remaining notes are on the crystal's structure and ground state.", "The crystal lies 8 meV per atom above another structure of this formula, one built by analogy with a form of LaTiTaO₆, in space group Pna2_1."]}, "run_times": {"this_property": ["The learned potential PET-OMat, first guess at the structure, which DFT may not use (9 atoms): 8 s on 4 vCPUs (Intel Xeon).", "The learned potential PET-OMat, screening and relaxations of candidate slabs, 5 runs (at most 128 atoms): from 75 s (1 face) to 10 min (12 faces) on 16 vCPUs (AMD EPYC), summing to 18 min.", "r²SCAN single point, 12 runs: from 16 s (36 atoms, 12 k-points, cell with vacuum) to 5.5 min (90 atoms, 66 k-points, cell with vacuum) on 16 vCPUs, summing to 15 min.", "r²SCAN single point, 10 runs: from 9 s (9 atoms, 96 k-points) to 95 s (54 atoms, 9 k-points, cell with vacuum) on 4 vCPUs, summing to 5.5 min.", "r²SCAN relaxation in a fixed cell, 2 runs (54 atoms, cell with vacuum): 3.9 min (8 k-points, 12 steps) and 6.3 min (6 k-points, 9 steps) on 4 vCPUs (Intel Xeon).", "r²SCAN relaxation in a fixed cell, 3 runs (cell with vacuum): from 43 s (36 atoms, 8 k-points, 7 steps) to 63 s (81 atoms, 6 k-points, 8 steps) on 16 vCPUs (AMD EPYC), summing to 2.6 min.", "r²SCAN single point with band energies, 2 runs (cell with vacuum): 57 s (54 atoms, 12 k-points, bands at 18 k-points) and 85 s (81 atoms, 9 k-points, bands at 14 k-points) on 16 vCPUs (AMD EPYC).", "r²SCAN single point with band energies (9 atoms, 4×4×4 k-mesh, bands at 1 k-point): 5 s on 4 vCPUs (AMD EPYC).", "HSE06 single point with band energies (9 atoms, 4×4×4 k-mesh, bands at 2 k-points): 15 s on 16 vCPUs (Intel Xeon).", "HSE06 single point, 2 runs (cell with vacuum): 59 s (36 atoms, 6 k-points) and 78 s (54 atoms, 4 k-points) on 16 vCPUs (AMD EPYC).", "Together these used 12 vCPU-hours.", "These runs were for 6 cuts of its faces together."]}}